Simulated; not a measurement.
{"formula": "Cs2SrZn2Se4", "space_group": "C2/m", "property": "effective masses", "method": {"name": "r²SCAN+rVV10 without spin–orbit coupling or phonons, as the bare bands' conductivity masses, averaged over each edge's carriers at 300 K", "program": "The DFT code and BoltzTraP2 26.3.1", "known_error": "In our tests against HSE06 with spin–orbit coupling, r²SCAN's mean masses were 8% off for the electrons of 12 semiconductors and 13% off for the holes of nine, which were mostly too light."}, "notes": ["A carrier's mass is the harmonic mean over directions.", "The distance to the next band is the least at one k-point, among the states within 0.1 eV of the edge.", "Values are capped at 50 mₑ. A heavier mass is only rough, and the interpolation's noise can make it far too light.", "The remaining notes are on the crystal's structure and ground state.", "The gap in r²SCAN+rVV10 is typically 20 to 30% too narrow, by our tests."], "structure": {"cell": {"a": 16.332, "b": 4.241, "c": 8.42, "beta": 109.48}, "sites": [["Cs", "4i", 0.1308, 0, 0.5424], ["Sr", "2a", 0, 0, 0], ["Zn", "4i", 0.3285, 0, 0.0313], ["Se", "4i", 0.2056, 0, 0.1517], ["Se", "4i", 0.4713, 0, 0.236]], "relaxed_in": "r²SCAN+rVV10", "starting_structure": "a calculated one from the Alexandria database"}, "values": {"electron_mass_mₑ": 0.27, "electron_masses_by_direction_mₑ": {"along b": 0.21, "at 9° from the normal to the bc plane": 0.3, "at 9° from c": 0.31}, "electron_density_of_states_mass_mₑ": 0.26, "effective_density_of_conduction_states_at_300_K_per_cm3": 3.4e+18, "conduction_bottom_at": "Γ", "distance_to_the_next_conduction_band_eV": 0.24, "hole_mass_mₑ": 1.1, "hole_masses_by_direction_mₑ": {"along b": 0.38, "at 26° from [101]": 8.9, "at 11° from [10−1]": "over 50"}, "hole_density_of_states_mass_mₑ": 4.0, "effective_density_of_valence_states_at_300_K_per_cm3": 2e+20, "valence_top_at": "Γ", "distance_to_the_next_valence_band_eV": 0.11}, "ground_state": {"method": "r²SCAN+rVV10", "program": "dft", "energy_above_hull_meV_per_atom": 15, "magnetic_order": "none"}, "notes_on_the_results": {"notes": ["Holes, whose edge lies at Γ: 0.38 mₑ along b, 8.90 at 26° from [101] and 340 at 11° from [10−1], with a harmonic mean of 1.08. Their density-of-states mass, with all bands and valleys, is 3.95 mₑ. At the edge's own wavevector, the next band lies 0.20 eV lower. Among the states within 0.1 eV of the edge, that vertical distance falls to about 0.11 eV."]}, "run_times": {"this_property": ["r²SCAN+rVV10 single point with band energies, 6 runs (9 atoms, 36 k-points): from 6 s (bands at 189 k-points) to 25 s (bands at 253 k-points) on 16 vCPUs, summing to 84 s.", "r²SCAN+rVV10 single point with band energies (9 atoms, 36 k-points, bands at 1 k-point): 9 s on 4 vCPUs (Intel Xeon).", "BoltzTraP2, band interpolation and Boltzmann transport (9 atoms, 6 bands, 616 irreducible k-points): 23 s on 4 vCPUs (AMD EPYC).", "Together these used 25 vCPU-minutes."]}}